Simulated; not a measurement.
{"formula": "Mg3MnTe4", "space_group": "P-4m2", "property": "piezoelectric response", "method": {"name": "r²SCAN+rVV10, from the Berry phases and stresses of strained cells, the Born charges and the vibrations at Γ, at 0 K, with those charges from Berry phases, and with the electronic permittivity in PBEsol+U (U = 3.9 eV on Mn), in its magnetic order", "program": "dft", "known_error": "In our tests of r²SCAN on three crystals like wurtzite, d₃₃ was 2 to 20% from the measured one, and a soft crystal's coefficients, or those whose electrons' and atoms' parts largely cancel, can be much further off; none of those tests was on a magnet."}, "notes": ["The coefficients are the independent ones of one domain, in Voigt's notation, with x along a and y in the plane of a and b. e is for a held strain, and d for a free crystal. Both change sign in the inverted crystal.", "The values leave out spin–orbit coupling.", "The remaining notes are on the crystal's structure and ground state.", "Without a U, the gap in r²SCAN+rVV10 of a compound with moments on an open d shell can be several times too narrow.", "With spin–orbit coupling a gap in r²SCAN+rVV10 is usually too narrow, so it needn't be nearer the real one than the gap without.", "r²SCAN+rVV10 can choose the wrong magnetic order, or give one to a crystal that really has none."], "caution": "Some of these results are doubtful; see the notes after them.", "structure": {"cell": {"a": 4.525, "c": 12.804}, "sites": [["Mg", "1a", 0, 0, 0], ["Mg", "2f", 0.5, 0.5, 0.2535], ["Mn", "1d", 0, 0, 0.5], ["Te", "2g", 0, 0.5, 0.1268], ["Te", "2g", 0, 0.5, 0.6194]], "relaxed_in": "r²SCAN+rVV10", "starting_structure": "a calculated one from the Materials Project"}, "values": {"largest_longitudinal_e_C_per_m2": 0.15, "largest_longitudinal_d_pC_per_N": 4.0, "largest_shear_d_pC_per_N": 7.3, "size_of_hydrostatic_d_pC_per_N": 0.0, "largest_longitudinal_g_mV_m_per_N": 56.0, "largest_thickness_coupling_k2_percent": 0.5, "largest_shear_thickness_coupling_k2_percent": 1.3, "largest_clamped_film_e31f_C_per_m2": 0.14, "largest_harvesting_figure_GPa": 0.27, "e_C_per_m2": {"e15": -0.13, "e31": -0.12}, "d_pC_per_N": {"d15": -7.3, "d31": -3.2}, "elastic_constants_GPa": {"C11": 60.2, "C12": 24.1, "C13": 34.5, "C33": 49.9, "C44": 18.0, "C66": 7.7}}, "ground_state": {"method": "r²SCAN+rVV10", "program": "dft", "energy_above_hull_meV_per_atom": 10, "magnetic_order": "antiferromagnetic"}, "notes_on_the_results": {"notes": ["Those differ slightly, which adds to the error of any difference between the runs, and can by itself fail a check.", "Perturbation theory here doesn't take r²SCAN with spin, so the electronic permittivity, on which k² and g rest in part, is PBEsol+U's. HSE06 gave no electronic permittivity. The response to a field didn't converge with the k-points of our usual mesh, and no finer one was run. So PBEsol stood in for HSE06, with a U of 3.9 eV on Mn. In our tests PBEsol+U's value was 8 to 34% above HSE06's in seven magnets, and 81% in one with a narrow gap, so it doesn't compare well with another crystal's in HSE06.", "The longitudinal e is largest in size along (x, y, z) = (0.82, 0.00, 0.58), at −0.15 C/m². Of that, +0.54 comes from the electrons with the atoms held, and −0.69 from the atoms' shifts, to which the vibration at 241 cm⁻¹ (84% Mg and 16% Te, by kinetic energy) gives −0.35.", "A plate's most nearly longitudinal thickness vibration has a coupling k² of up to 0.5%, with the plate's normal along (x, y, z) = (0.82, 0.00, 0.58). Along it, the static permittivity with the cell held is 8.1, and the stiffness against stretching is 64 GPa. A shear thickness vibration's k² is up to 1.3%, with the normal along a. Its motion is along (x, y, z) = (0.00, 0.00, 1.00), with an e of 0.13 C/m² in size and a stiffness at zero field of 18.0 GPa. The static permittivity along that normal is 8.1.", "In a film that its substrate holds in the plane, the transverse coefficient e₃₁,f, which is the charge on its faces for a stretch in the plane, is up to 0.14 C/m² in size, with the film's normal along (x, y, z) = (0.82, 0.00, 0.58). With that normal, e₃₁,f is +0.14 C/m² for a stretch along (x, y, z) = (−0.58, 0.00, 0.82), against +0.13 for one across that. Of the +0.14, −0.50 comes from the electrons with the atoms held, and +0.64 from the atoms' shifts, to which the vibration at 241 cm⁻¹ (84% Mg and 16% Te, by kinetic energy) gives +0.45. The harvesting figure e₃₁,f²/ε is up to 0.27 GPa, with the normal along (x, y, z) = (0.82, 0.00, 0.58), where the film's relative permittivity is 8.1.", "In size, the largest longitudinal d is 4.0 pC/N, along (x, y, z) = (0.82, 0.00, 0.58). The largest voltage coefficient g of a plate with electrodes on its faces, which is d over the free crystal's permittivity, both along its normal, is 56.0 mV m/N, along (x, y, z) = (0.82, 0.00, 0.58). The largest shear coefficient of any cut is 7.3 pC/N in size, with the field along a, and the shear in a plane that contains the field. The crystal isn't polar, so an equal pressure on all sides gives no polarisation.", "The electrons' and the atoms' parts largely cancel, so e and the figures that follow from it are rough.", "For comparison, the crystal was relaxed again and calculated wholly in PBEsol, with a U of 3.9 eV on Mn, without dispersion forces. Its volume there is 0.7% larger. Its gap on the k-mesh is then 2.34 eV. That gives a largest longitudinal e of 0.13 C/m² and d of 4.1 pC/N. That relaxation, and any run in PBEsol with phonons or Berry phases, count in this record's times, but not in its values."]}, "run_times": {"this_property": ["r²SCAN+rVV10 finite-difference Γ-point phonons with their ground state (16 atoms, 36 k-points, spin-polarised): 2.1 min on 16 vCPUs (AMD EPYC).", "r²SCAN+rVV10 single point with Berry-phase polarisation, 10 runs (16 atoms, 5×5×5 k-mesh, spin-polarised): 40 s to 7.8 min each on 4 vCPUs, summing to 28 min.", "r²SCAN+rVV10 single point with Berry-phase polarisation, 3 runs (16 atoms, 5×5×5 k-mesh, spin-polarised): 4 to 5 s each on one H100 GPU, summing to 14 s.", "r²SCAN+rVV10 single point with Berry-phase polarisation, 6 runs (16 atoms, spin-polarised): from 12 s (4×4×4 k-mesh) to 64 s (5×5×5 k-mesh) on 16 vCPUs, summing to 3.3 min.", "HSE06 single point (16 atoms, 9 k-points, spin-polarised): 29 s on 16 vCPUs (AMD EPYC).", "HSE06 DFPT permittivity and Born charges with their ground state (16 atoms, 9 k-points, spin-polarised): 13 min on 32 vCPUs (AMD EPYC).", "PBEsol+U single point, 3 runs (16 atoms, spin-polarised): from 18 s (25 k-points) to 67 s (64 k-points) on 4 vCPUs (AMD EPYC), summing to 1.9 min.", "PBEsol+U single point with band energies, 3 runs (16 atoms, 64 k-points, spin-polarised): from 29 s (bands at 3 k-points) to 93 s (bands at 26 k-points) on 4 vCPUs, summing to 2.7 min.", "PBEsol+U single point with band energies (16 atoms, 64 k-points, bands at 26 k-points, spin-polarised): 19 s on 16 vCPUs (AMD EPYC).", "PBEsol+U DFPT permittivity and Born charges with their ground state (16 atoms, 9 k-points, spin-polarised): 3.4 min on 4 vCPUs (AMD EPYC 9R45).", "PBEsol+U DFPT permittivity and Born charges with their ground state (16 atoms, 36 k-points, further k-points of its own for the field's response, spin-polarised): 5.2 min on 4 vCPUs (Intel Xeon Platinum 8124M).", "PBEsol+U relaxation (16 atoms, 25 k-points, spin-polarised, 4 steps): 27 s on 4 vCPUs (AMD EPYC).", "PBEsol+U DFPT Γ-point phonons, permittivity and Born charges with their ground state (16 atoms, 36 k-points, further k-points of its own for the field's response, spin-polarised): 2.9 min on 16 vCPUs (Intel Xeon).", "PBEsol+U single point with Berry-phase polarisation, 3 runs (16 atoms, 4×4×4 k-mesh, spin-polarised): 16 to 21 s each on 4 vCPUs (AMD EPYC), summing to 57 s.", "PBEsol+U single point with Berry-phase polarisation, 2 runs (16 atoms, 4×4×4 k-mesh, spin-polarised): 12 to 23 s each on 16 vCPUs (Intel Xeon).", "Together these used 12 vCPU-hours and 14 s of an H100."]}}